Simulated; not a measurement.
{"formula": "KLiNd2Mo4O16", "space_group": "C2/c", "property": "refractive index and optical absorption", "method": {"name": "r²SCAN by independent particles, moved to HSE06's gap, without excitons, local fields, phonons or spin–orbit coupling", "program": "our DFT code", "known_error": "We have no test with 4f electrons held in the core, and in our tests on 54 other crystals with direct gaps over 1.2 eV, it missed the refractive index measured below the gap by 3% on average."}, "notes": ["The 4f electrons of Nd are held in the core, so every transition from or to them is missing, and the real crystal can absorb light below these onsets.", "The onsets share the error of HSE06's gap. In our tests on 35 oxides of early transition metals to which it gave over 4 eV, HSE06's gap was always wider than the measured one, mostly an edge of absorption, by 1.0 eV on average.", "The remaining notes are on the crystal's structure and ground state.", "Nd is calculated as trivalent, with its 4f electrons held in the core, so their moment and levels are left out. Its PAW file is pslibrary's, regenerated with an added f projector that was set by agreement with VASP.", "The gap in r²SCAN is usually too narrow, but the 4f levels that are left out, above all Pr's and Tb's, can really lie inside a wide gap, and make the real one narrower still."], "structure": {"cell": {"a": 5.319, "b": 12.883, "c": 19.481, "beta": 92.83}, "sites": [["K", "4e", 0, 0.0334, 0.25], ["Li", "4e", 0, 0.3129, 0.25], ["Nd", "8f", 0.0007, 0.1466, 0.4659], ["Mo", "8f", 0.0087, 0.2545, 0.6514], ["Mo", "8f", 0.0136, 0.4382, 0.0939], ["O", "8f", 0.1104, 0.4072, 0.3283], ["O", "8f", 0.1303, 0.1383, 0.8257], ["O", "8f", 0.1509, 0.3334, 0.0446], ["O", "8f", 0.1661, 0.2389, 0.57], ["O", "8f", 0.223, 0.4566, 0.6039], ["O", "8f", 0.2311, 0.2921, 0.7153], ["O", "8f", 0.2386, 0.3465, 0.8638], ["O", "8f", 0.246, 0.0193, 0.5396]], "relaxed_in": "r²SCAN", "starting_structure": "a calculated one from the Materials Project"}, "values": {"refractive_index_at_long_wavelengths": 2.04, "electronic_permittivity": 4.16, "refractive_index_at_589_nm": 2.09, "refractive_index_at_589_nm_by_polarisation": {"along b": 2.07, "at 27° from c": 2.08, "at 30° from a": 2.11}, "birefringence_at_long_wavelengths": 0.037, "birefringence_at_589_nm": 0.04, "abbe_number": 28, "onset_of_direct_absorption_at_1_per_μm_eV": 4.89, "onset_above_band_gap_eV": 0.12, "onset_of_direct_absorption_at_10_per_μm_eV": 5.11, "direct_absorption_at_589_nm_per_μm": 0, "efficiency_of_an_ideal_solar_cell_0.5_μm_thick_by_direct_absorption_percent": 0.0}, "ground_state": {"method": "r²SCAN", "program": "our DFT code", "energy_above_hull_meV_per_atom": 0, "magnetic_order_without_4f_moments": "none"}, "notes_on_the_results": {"notes": ["Every transition is moved up by 1.07 eV, which makes the least direct gap 4.82 eV, as in HSE06. The band gap in HSE06 is 4.78 eV, and without phonons nothing is absorbed between the two.", "The transition across r²SCAN's least direct gap, at Γ, is weak: its Kane energy 2|p|²/m is 0.03 eV, as a mean over polarisations. Several states lie at each end, and the Kane energy is summed over those at one end. The first transition at that point whose mean Kane energy is 1 eV or more lies 0.74 eV higher.", "Some polarisation reaches 1 per μm at 4.87 eV, and at 4.99 eV all of them do, a spread of 0.12 eV. The first polarisation lies at 23° from c and the last at 32° from a, 84° apart.", "Up to 12 eV, the mean ε₂, smoothed by 0.1 eV, has peaks of 6.6 at 6.0 eV and 6.5 at 9.4 eV."]}, "run_times": {"this_property": ["Our DFT code, HSE06 single point with band energies (48 atoms, 12 k-points, bands at 5 k-points): 5.7 min on 32 vCPUs (AMD EPYC).", "Our DFT code, r²SCAN single point with independent-particle optics (48 atoms, 40 k-points, 20-point k-mesh for the optics, 389 bands, k·p interpolation between the k-points): 98 s on 16 vCPUs (AMD EPYC).", "Our DFT code, r²SCAN single point with independent-particle optics (48 atoms, 40 k-points, 1 k-point for the optics, 142 empty bands): 48 s on 16 vCPUs (AMD EPYC).", "Together these used 3.7 vCPU-hours."]}}